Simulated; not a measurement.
{"formula": "Mn3Au11", "space_group": "C2/m", "property": "surface energy and work function", "of": {"face": "(0 0 1)", "terminations": ["half a plane of Au, with Au at 0.94 Å, Mn at 1.83 Å, Au at 2.72 Å, Au at 3.66 Å, Au at 4.61 Å, Au at 5.56 Å, Mn at 6.41 Å, Au at 7.36 Å, Au at 8.27 Å, Au at 9.19 Å and Mn at 10.14 Å beneath it as cut", "half a plane of Au, with Au at 0.94 Å, Au at 1.89 Å, Mn at 2.74 Å, Au at 3.69 Å, Au at 4.61 Å, Au at 5.53 Å and Mn at 6.48 Å beneath it as cut"]}, "method": {"name": "r²SCAN on a slab", "program": "dft", "known_error": "In our r²SCAN tests on four faces of Fe and Ni, work functions were 0.25 to 1.0 eV too low, and Fe's mean surface energy matched measurement; other magnets' are untested."}, "notes": ["The slab was started in the crystal's magnetic order, and no other was tried at the face.", "The surface stress is rough: in our test on one face of a metal, it went from 0.8 to 1.9 N/m with the mesh and the thickness.", "The moments are sizes, for each element's outermost atoms, however deep those lie. Each is within a sphere whose radius is about 0.4 of its atom's shortest bond, so a change in that bond at the face changes the value by that alone.", "The cut leaves half of one plane on each side, and a face that ends in a whole plane can have very different values.", "The cut breaks 40.5 Au–Au (2.85 to 2.99 Å) and 13.5 Mn–Au (2.86 to 2.92 Å) bonds per nm², for the two new faces together.", "The slab's two sides differ, so its energy and stress are their means, and any pair of numbers is in the order of the terminations.", "The slab is bare and stoichiometric. A learned potential (PET-OMat) chose its cut and starting positions, from which r²SCAN relaxed it, with its middle held. A reconstruction may have been missed, and no other thickness was tried.", "The values leave out spin–orbit coupling.", "The remaining notes are on the crystal's structure and ground state.", "r²SCAN can give a metal moments that are too large, or that the real one lacks, and can choose the wrong order."], "structure": {"cell": {"a": 9.195, "b": 4.023, "c": 13.017, "beta": 98.16}, "sites": [["Mn", "2a", 0, 0, 0], ["Mn", "4i", 0.4276, 0, 0.6449], ["Au", "2c", 0, 0, 0.5], ["Au", "4i", 0.1411, 0, 0.2154], ["Au", "4i", 0.1402, 0, 0.7109], ["Au", "4i", 0.2845, 0, 0.4288], ["Au", "4i", 0.2871, 0, 0.9307], ["Au", "4i", 0.4316, 0, 0.1421]], "relaxed_in": "r²SCAN", "starting_structure": "a calculated one from the Materials Cloud three-dimensional crystals database, as copied in the data set Massive Atomic Diversity", "slab": {"atoms": 56, "thickness_A": 25.8, "surface_cell": {"a": 5.02, "b": 7.59, "gamma": 103.7}}}, "values": {"mean_surface_energy_J_per_m2": 1.19, "work_function_eV": [4.78, 4.81], "mean_tensile_surface_stress_averaged_over_directions_N_per_m": 1.0, "outer_atoms_move_out_from_slab_middle_A": [{"Au": -0.17}, {"Au": -0.39}], "moment_within_spheres_of_topmost_atoms_μB": [{"Mn": 4.33}, {"Mn": 4.28}], "their_moment_within_spheres_in_the_crystal_μB": [{"Mn": 4.3}, {"Mn": 4.31}]}, "ground_state": {"method": "r²SCAN", "program": "dft", "energy_above_hull_meV_per_atom": 3, "magnetic_order": "antiferromagnetic"}, "notes_on_the_results": {"notes": ["Another cut of this face gives 1.19 J/m², as the mean of its two sides."]}, "run_times": {"this_property": ["The learned potential PET-OMat, first guess at the structure, which DFT may not use (28 atoms): 16 s on 4 vCPUs (Intel Xeon).", "The learned potential PET-OMat, screening and relaxations of candidate slabs, 3 runs (at most 96 atoms): from 61 s (1 face) to 2.2 min (9 faces) on 16 vCPUs, summing to 4.3 min.", "r²SCAN relaxation in a fixed cell, 5 runs (spin-polarised, cell with vacuum): from 3.4 min (28 atoms, 81 k-points, 4 steps) to 8.9 min (56 atoms, 40 k-points, 4 steps) on 16 vCPUs (Intel Xeon), summing to 29 min.", "r²SCAN single point, 9 runs (spin-polarised): from 3.6 min (28 atoms, 196 k-points, cell with vacuum) to 14 min (56 atoms, 88 k-points, cell with vacuum) on 16 vCPUs (Intel Xeon), summing to 81 min.", "Together these used 31 vCPU-hours.", "These runs were for 5 cuts of its faces together."]}}